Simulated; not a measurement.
{"formula": "V3Ir", "space_group": "Pm-3n", "property": "plasma frequency and Fermi velocity", "method": {"name": "r²SCAN", "program": "The DFT code and BoltzTraP2 26.3.1", "known_error": "In our tests on 28 metals, its plasma frequencies missed the measured ones by 13% in the median and were mostly too high, most of all in the magnets Fe and FeSn, at 1.7 and 2.6 times the measured."}, "notes": ["BoltzTraP2 interpolated the bands from 85 irreducible k-points. The sums over the Fermi surface are at 300 K, without spin–orbit coupling. The plasma frequency is Drude's, unscreened. All electrons are taken to have one mean free path λ, which isn't calculated. Correlations that make electrons heavier are left out."], "caution": "The crystal's structure or ground state is in some doubt; see the notes after the results.", "structure": {"cell": {"a": 4.756}, "sites": [["V", "6c", 0.25, 0, 0.5], ["Ir", "2a", 0, 0, 0]], "relaxed_in": "r²SCAN", "starting_structure": "a measured one from the Crystallography Open Database"}, "values": {"plasma_frequency_eV": 3.93, "rms_fermi_velocity_1e5_m_per_s": 4.35, "resistivity_times_mean_free_path_1e-16_ohm_m2": 14.1}, "ground_state": {"method": "r²SCAN", "program": "dft", "energy_above_hull_meV_per_atom": 0, "magnetic_order": "none"}, "notes_on_the_results": {"notes": ["The remaining notes are on the crystal's structure and ground state.", "Learned potentials relaxed some other structures of this formula and put them higher, and DFT didn't calculate them, so one may still be lower."]}, "run_times": {"this_property": ["r²SCAN single point with band energies, 2 runs (8 atoms, 500 k-points): 7 s (bands at 40 k-points) and 8 s (bands at 85 k-points) on 4 vCPUs (AMD EPYC).", "r²SCAN single point with band energies (8 atoms, 500 k-points, bands at 320 k-points): 12 s on 16 vCPUs (AMD EPYC).", "BoltzTraP2, band interpolation and Boltzmann transport, 2 runs (8 atoms, 6 bands): 4 s (85 irreducible k-points) and 5 s (40 irreducible k-points) on 4 vCPUs (AMD EPYC).", "Together these used 4.8 vCPU-minutes."]}}